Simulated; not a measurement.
{"formula": "Ag10Ge3S11", "space_group": "P-1", "property": "electric field gradients and quadrupole couplings", "method": {"name": "r²SCAN", "program": "dft", "known_error": "In our tests on 74 crystals, 83 quadrupole couplings of various elements lay typically 10% from the measured ones, and within 25% four times in five, though small ones can be far off."}, "notes": ["The gradients are for atoms at rest. Vzz is the tensor's principal value of largest size. A coupling is the size of eQVzz/h, for the isotope's tabulated quadrupole moment Q (Stone, IAEA, INDC(NDS)-0833, 2021). A site's number counts its element's sites in the structure's order.", "The remaining notes are on the crystal's structure and ground state.", "r²SCAN puts Cu's and Ag's filled d levels too high, so such a compound's gap is typically 0.6 to 1.1 eV too narrow, and can close."], "caution": "Some of these results are doubtful; see the notes after them.", "values": {"sites": {"Ag1": {"Vzz_1e21_V_per_m2": 3.8, "asymmetry": 0.73}, "Ag2": {"Vzz_1e21_V_per_m2": -5.68, "asymmetry": 0.62}, "Ag3": {"Vzz_1e21_V_per_m2": 10.4, "asymmetry": 0.78}, "Ag4": {"Vzz_1e21_V_per_m2": -17.9, "asymmetry": 0.33}, "Ag5": {"Vzz_1e21_V_per_m2": 13.7, "asymmetry": 0.73}, "Ag6": {"Vzz_1e21_V_per_m2": 8.29, "asymmetry": 0.67}, "Ag7": {"Vzz_1e21_V_per_m2": -5.28, "asymmetry": 0.41}, "Ag8": {"Vzz_1e21_V_per_m2": -18.0, "asymmetry": 0.07}, "Ag9": {"Vzz_1e21_V_per_m2": -10.3, "asymmetry": 0.29}, "Ag10": {"Vzz_1e21_V_per_m2": -11.6, "asymmetry": 0.62}, "Ge1": {"Vzz_1e21_V_per_m2": 0.79, "asymmetry": 0.86, "isotope": "73Ge", "quadrupole_coupling_size_MHz": 3.74, "highest_NQR_line_MHz": 0.584}, "Ge2": {"Vzz_1e21_V_per_m2": 3.91, "asymmetry": 0.27, "isotope": "73Ge", "quadrupole_coupling_size_MHz": 18.5, "highest_NQR_line_MHz": 3.07}, "Ge3": {"Vzz_1e21_V_per_m2": 4.97, "asymmetry": 0.62, "isotope": "73Ge", "quadrupole_coupling_size_MHz": 23.5, "highest_NQR_line_MHz": 3.8}, "S1": {"Vzz_1e21_V_per_m2": 10.3, "asymmetry": 0.3, "Vzz_axis": "towards a neighbouring Ge", "isotope": "33S", "quadrupole_coupling_size_MHz": 17.3, "highest_NQR_line_MHz": 8.79}, "S2": {"Vzz_1e21_V_per_m2": 11.2, "asymmetry": 0.61, "Vzz_axis": "towards a neighbouring Ge", "isotope": "33S", "quadrupole_coupling_size_MHz": 18.8, "highest_NQR_line_MHz": 9.95}, "S3": {"Vzz_1e21_V_per_m2": 11.2, "asymmetry": 0.23, "Vzz_axis": "towards a neighbouring Ge", "isotope": "33S", "quadrupole_coupling_size_MHz": 18.8, "highest_NQR_line_MHz": 9.46}, "S4": {"Vzz_1e21_V_per_m2": 10.2, "asymmetry": 0.76, "Vzz_axis": "towards a neighbouring Ge", "isotope": "33S", "quadrupole_coupling_size_MHz": 17.2, "highest_NQR_line_MHz": 9.37}, "S5": {"Vzz_1e21_V_per_m2": 10.5, "asymmetry": 0.51, "Vzz_axis": "towards a neighbouring Ge", "isotope": "33S", "quadrupole_coupling_size_MHz": 17.6, "highest_NQR_line_MHz": 9.16}, "S6": {"Vzz_1e21_V_per_m2": 10.3, "asymmetry": 0.54, "Vzz_axis": "towards a neighbouring Ge", "isotope": "33S", "quadrupole_coupling_size_MHz": 17.2, "highest_NQR_line_MHz": 9.02}, "S7": {"Vzz_1e21_V_per_m2": 11.5, "asymmetry": 0.23, "Vzz_axis": "towards a neighbouring Ge", "isotope": "33S", "quadrupole_coupling_size_MHz": 19.3, "highest_NQR_line_MHz": 9.73}, "S8": {"Vzz_1e21_V_per_m2": 13.2, "asymmetry": 0.44, "Vzz_axis": "towards a neighbouring Ge", "isotope": "33S", "quadrupole_coupling_size_MHz": 22.1, "highest_NQR_line_MHz": 11.4}, "S9": {"Vzz_1e21_V_per_m2": 11.7, "asymmetry": 0.49, "Vzz_axis": "towards a neighbouring Ge", "isotope": "33S", "quadrupole_coupling_size_MHz": 19.6, "highest_NQR_line_MHz": 10.2}, "S10": {"Vzz_1e21_V_per_m2": 11.5, "asymmetry": 0.72, "Vzz_axis": "towards a neighbouring Ge", "isotope": "33S", "quadrupole_coupling_size_MHz": 19.2, "highest_NQR_line_MHz": 10.4}, "S11": {"Vzz_1e21_V_per_m2": -13.6, "asymmetry": 0.74, "Vzz_axis": "at 87° to its shortest bond (to Ge)", "isotope": "33S", "quadrupole_coupling_size_MHz": 22.7, "highest_NQR_line_MHz": 12.4}}}, "structure": {"cell": {"a": 6.477, "b": 12.462, "c": 13.691, "alpha": 69.1, "beta": 80.61, "gamma": 79.34}, "sites": [["Ag", "2i", 0.0079, 0.265, 0.3139], ["Ag", "2i", 0.061, 0.6894, 0.4701], ["Ag", "2i", 0.1016, 0.9652, 0.6527], ["Ag", "2i", 0.209, 0.5831, 0.0335], ["Ag", "2i", 0.2369, 0.4003, 0.8299], ["Ag", "2i", 0.29, 0.8373, 0.1227], ["Ag", "2i", 0.2838, 0.3591, 0.6298], ["Ag", "2i", 0.3201, 0.0258, 0.8994], ["Ag", "2i", 0.3316, 0.7312, 0.8104], ["Ag", "2i", 0.3995, 0.9653, 0.2949], ["Ge", "2i", 0.1953, 0.181, 0.0641], ["Ge", "2i", 0.2982, 0.5154, 0.3017], ["Ge", "2i", 0.4849, 0.2067, 0.4598], ["S", "2i", 0.0261, 0.3349, 0.1064], ["S", "2i", 0.0302, 0.5277, 0.6614], ["S", "2i", 0.1062, 0.0135, 0.1808], ["S", "2i", 0.1089, 0.2057, 0.9057], ["S", "2i", 0.1823, 0.8682, 0.5148], ["S", "2i", 0.2819, 0.1532, 0.6133], ["S", "2i", 0.3228, 0.6872, 0.3084], ["S", "2i", 0.3951, 0.1719, 0.3283], ["S", "2i", 0.4554, 0.8217, 0.9462], ["S", "2i", 0.4757, 0.4971, 0.1537], ["S", "2i", 0.4842, 0.3977, 0.4341]], "relaxed_in": "r²SCAN", "starting_structure": "a guess, made by putting other elements into another crystal's structure, and relaxing or resizing it with learned potentials"}, "ground_state": {"method": "r²SCAN", "program": "dft", "energy_above_hull_meV_per_atom": 1, "magnetic_order": "none"}, "notes_on_the_results": {"notes": ["By Löwdin's projections, S11's p orbital along the axis of Vzz holds 1.80 electrons, and the two across it 1.40 each on average; S8's p orbital along the axis of Vzz holds 1.32 electrons, and the two across it 1.73 each on average; S9's p orbital along the axis of Vzz holds 1.34 electrons, and the two across it 1.71 each on average. These counts move charge from anions to cations, so they compare only between sites with like neighbours, and to about 0.03 electron. In our tests such counts followed large changes of a gradient, but not always those of about 10%.", "Where the asymmetry is near 1, Vzz's sign and axis say little."]}, "run_times": {"this_property": ["r²SCAN single point with electric field gradients (48 atoms, 48 k-points): 2.0 min on 16 vCPUs (Intel Xeon).", "r²SCAN single point (48 atoms, 48 k-points): 2.1 min on 16 vCPUs (Intel Xeon).", "Together these used 67 vCPU-minutes."]}}